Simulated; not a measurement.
{"formula": "BaMg2ZnGa", "space_group": "I4mm", "property": "Bader charges", "method": {"name": "r²SCAN, with Bader's analysis of the density", "program": "our DFT code", "known_error": "In our tests on over 100 crystals, our DFT code's and VASP's mean charges of an element differed by 0.01 e in the median, and by about 0.3 e at most, in perchlorates, where our DFT code's match a calculation with all the electrons."}, "notes": ["A Bader charge is not an oxidation state: in a salt it's usually smaller, and in an alloy it also counts how the atoms share the space.", "Our own script averages the atoms' charges, and gives any maximum of the density on a bond between two like atoms of a non-metal or metalloid to those atoms.", "Electrons between the atoms, as in an electride, count as an atom's unless the density has a maximum there."], "structure": {"cell": {"a": 4.752, "c": 11.457}, "sites": [["Ba", "2a", 0, 0, 0], ["Mg", "4b", 0, 0.5, 0.2448], ["Zn", "2a", 0, 0, 0.3898], ["Ga", "2a", 0, 0, 0.6119]], "relaxed_in": "r²SCAN", "starting_structure": "a calculated one from the Open Quantum Materials Database"}, "values": {"mean_charges_e": {"Ba": 1.17, "Mg": 1.25, "Zn": -1.56, "Ga": -2.1}, "mean_basin_volumes_Å3": {"Ba": 29.3, "Mg": 10.6, "Zn": 37.1, "Ga": 41.7}}, "ground_state": {"method": "r²SCAN", "program": "our DFT code", "energy_above_hull_meV_per_atom": 17, "magnetic_order": "none"}, "run_times": {"this_property": ["Our DFT code, r²SCAN single point with Bader charges (5 atoms, 864 k-points): 27 s on 4 vCPUs (AMD EPYC)."]}}